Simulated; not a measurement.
{"formula": "CaSc2TiO6", "space_group": "R3", "property": "Raman spectrum", "method": {"name": "harmonic modes at Γ, from force constants, Born charges and Raman tensors by perturbation theory in r²SCAN, with Placzek's formula for a powder's areas at 532 nm and 300 K, off resonance", "program": "The DFT code, with our own scripts for the modes, their symmetries and their areas", "known_error": "In our tests on 40 insulators, half of 110 measured Raman lines were met within 1.4%, and nine in ten within 7%; the line of largest area was the one that is measured strongest in 8 of 10 crystals (whose spectra we took from memory), and no efficiency was set against a measured one."}, "notes": ["Strongest means of largest area. Widths aren't calculated, and a narrow line may stand taller.", "Only a few kinds of bond are examined in naming a mode's motion, so it may also stretch others.", "Stability away from Γ wasn't calculated.", "The remaining notes are on the crystal's structure and ground state.", "In a wide-gap oxide of Ti, V, Nb, Ta, Mo or W, the gap in r²SCAN is typically 0 to 15% below the measured edge of absorption, by our tests."], "caution": "Some of these results are doubtful; see the notes after them.", "values": {"lines_allowed_by_symmetry": 18, "strongest_line_cm-1": 255, "strongest_line_percent_of_area": 16, "strongest_line_efficiency_1e-9_per_cm_per_sr": 140, "total_efficiency_1e-9_per_cm_per_sr": 870, "lines": [{"frequency_cm-1": 166, "symmetry": "A", "area_percent_of_strongest": 4, "kinetic_energy_and_motion": "Ca 50%, Sc 23%"}, {"frequency_cm-1": 233, "symmetry": "A", "area_percent_of_strongest": 40, "kinetic_energy_and_motion": "Sc 37%, Ca 21%, Ti 21%"}, {"frequency_cm-1": 235, "symmetry": "E", "area_percent_of_strongest": 60, "kinetic_energy_and_motion": "O 40%, Ca 29%, Sc 20%"}, {"frequency_cm-1": 255, "symmetry": "E", "area_percent_of_strongest": 100, "kinetic_energy_and_motion": "O 40%, Sc 24%, Ti 22%"}, {"frequency_cm-1": 286, "symmetry": "A", "area_percent_of_strongest": 12, "kinetic_energy_and_motion": "Sc 60%, O 32%"}, {"frequency_cm-1": 289, "symmetry": "E", "area_percent_of_strongest": 78, "kinetic_energy_and_motion": "Sc 54%, O 31%"}, {"frequency_cm-1": 308, "symmetry": "E", "area_percent_of_strongest": 28, "kinetic_energy_and_motion": "O 61%, Ca 21%, Sc 17%"}, {"frequency_cm-1": 344, "symmetry": "A", "area_percent_of_strongest": 12, "kinetic_energy_and_motion": "O 98%"}, {"frequency_cm-1": 350, "symmetry": "E", "area_percent_of_strongest": 32, "kinetic_energy_and_motion": "O 56%, Sc 25%, Ti 18%"}, {"frequency_cm-1": 392, "symmetry": "A", "area_percent_of_strongest": 8, "kinetic_energy_and_motion": "O 69%"}, {"frequency_cm-1": 416, "symmetry": "E", "area_percent_of_strongest": 19, "kinetic_energy_and_motion": "O 81%; stretches Sc–O"}, {"frequency_cm-1": 435, "symmetry": "A", "area_percent_of_strongest": 5, "kinetic_energy_and_motion": "O 65%, Ti 18%, Sc 16%; stretches Sc–O"}, {"frequency_cm-1": 447, "symmetry": "E", "area_percent_of_strongest": 25, "kinetic_energy_and_motion": "O 66%, Sc 19%"}, {"frequency_cm-1": 461, "symmetry": "A", "area_percent_of_strongest": 14, "kinetic_energy_and_motion": "O 70%, Sc 17%; stretches Ti–O"}, {"frequency_cm-1": 482, "symmetry": "E", "area_percent_of_strongest": 39, "kinetic_energy_and_motion": "O 95%; stretches Sc–O and Ti–O"}, {"frequency_cm-1": 554, "symmetry": "E", "area_percent_of_strongest": 97, "kinetic_energy_and_motion": "O 96%; stretches Sc–O"}, {"frequency_cm-1": 645, "symmetry": "A", "area_percent_of_strongest": 41, "kinetic_energy_and_motion": "O 99%; stretches Ti–O"}, {"frequency_cm-1": 681, "symmetry": "A", "area_percent_of_strongest": 11, "kinetic_energy_and_motion": "O 99%; stretches Sc–O"}], "optical_modes_by_where_symmetry_allows_them": {"Raman and infrared": "9A + 9E"}, "mean_electronic_permittivity": 4.49}, "structure": {"cell": {"a": 5.356, "c": 14.302}, "sites": [["Ca", "3a", 0, 0, 0], ["Sc", "3a", 0, 0, 0.2195], ["Sc", "3a", 0, 0, 0.7236], ["Ti", "3a", 0, 0, 0.5177], ["O", "9b", 0.0182, 0.3345, 0.1246], ["O", "9b", 0.0786, 0.7088, 0.2828]], "relaxed_in": "r²SCAN", "starting_structure": "a calculated one from the Alexandria database"}, "ground_state": {"method": "r²SCAN", "program": "dft", "energy_above_hull_meV_per_atom": 74, "magnetic_order": "none"}, "notes_on_the_results": {"notes": ["The line at 554 cm⁻¹ is 97% as strong as the strongest, so a small error could make them change places.", "For the three strongest lines, the sites with at least 15% of the kinetic energy are: Sc2 (23%), Ti (22%), O1 (21%) and O2 (18%) in the E line at 255 cm⁻¹; O2 (79%) and O1 (17%) in the E line at 554 cm⁻¹; Sc1 (32%), O1 (24%) and Sc2 (22%) in the E line at 289 cm⁻¹. An element's sites are numbered in the structure's order.", "Polar modes are given at their transverse frequencies, with only the Raman area that is scattered within about 15 cm⁻¹ of those. Their longitudinal and oblique waves scatter at other frequencies, up to 736 cm⁻¹, and are left out of the lines, the total and the shares."]}, "run_times": {"this_property": ["r²SCAN DFPT Γ-point phonons, permittivity and Born charges with their ground state (10 atoms, 98 k-points, further k-points of its own for the field's response): 20 s on 16 vCPUs (AMD EPYC).", "r²SCAN DFPT Raman tensors and χ⁽²⁾ with their ground state (10 atoms, 3×3×3 k-mesh, 4×4×4 k-mesh for the density and further k-points of its own for the field's response): 35 s on 16 vCPUs (Intel Xeon).", "Together these used 15 vCPU-minutes."]}}